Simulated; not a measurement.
{"formula": "CsLuMnS3", "space_group": "Cmcm", "property": "refractive index and optical absorption", "method": {"name": "r²SCAN+rVV10 by independent particles, moved to HSE06's gap, without excitons, local fields, phonons or spin–orbit coupling", "program": "dft", "known_error": "We have no test on magnets, and in our tests on 54 other crystals with direct gaps over 1.2 eV, it missed the refractive index measured below the gap by 3% on average."}, "notes": ["In a magnet one shift for all transitions is crude, and those within an ion's own shell, which colour many such crystals, are missing.", "The onsets share the error of HSE06's gap. In our tests on eight chalcogenides of divalent manganese, HSE06 missed the measured gap by 0.3 eV on average, and was about 1 eV too narrow in the one oxide.", "The remaining notes are on the crystal's structure and ground state.", "Without a U, the gap in r²SCAN+rVV10 of a compound with moments on an open d shell can be several times too narrow.", "r²SCAN+rVV10 can choose the wrong magnetic order, or give one to a crystal that really has none."], "caution": "Some of these results are doubtful; see the notes after them.", "structure": {"cell": {"a": 3.949, "b": 15.287, "c": 10.434}, "sites": [["Cs", "4c", 0, 0.2627, 0.25], ["Lu", "4a", 0, 0, 0], ["Mn", "4c", 0, 0.5415, 0.25], ["S", "4c", 0, 0.9516, 0.25], ["S", "8f", 0, 0.3853, 0.5526]], "relaxed_in": "r²SCAN+rVV10", "starting_structure": "a calculated one, made by putting other elements into a structure from the Materials Project or the Crystallography Open Database and relaxing it with the learned potential PET-OMat"}, "values": {"refractive_index_at_long_wavelengths": 2.18, "electronic_permittivity": 4.75, "refractive_index_at_589_nm": 2.28, "refractive_index_at_589_nm_by_polarisation": {"along a": 2.33, "along b": 2.14, "along c": 2.36}, "birefringence_at_long_wavelengths": 0.168, "birefringence_at_589_nm": 0.223, "abbe_number": 15, "onset_of_direct_absorption_at_1_per_μm_eV": 3.41, "onset_above_band_gap_eV": 0.15, "onset_of_direct_absorption_at_10_per_μm_eV": 3.91, "direct_absorption_at_589_nm_per_μm": 0, "efficiency_of_an_ideal_solar_cell_0.5_μm_thick_by_direct_absorption_percent": 1.7}, "ground_state": {"method": "r²SCAN+rVV10", "program": "dft", "energy_above_hull_meV_per_atom": 3, "magnetic_order": "antiferromagnetic"}, "notes_on_the_results": {"notes": ["Every transition is moved up by 1.12 eV, which makes the least direct gap 3.30 eV, as in HSE06. The band gap in HSE06 is 3.26 eV, and without phonons nothing is absorbed between the two.", "The transition across r²SCAN+rVV10's least direct gap is forbidden or nearly so: its Kane energy 2|p|²/m is under 0.01 eV. The first transition at that point whose mean Kane energy is 1 eV or more lies 2.60 eV higher.", "Some polarisation reaches 1 per μm at 3.39 eV, and at 3.60 eV all of them do, a spread of 0.21 eV. By axis, it is first reached at 3.39 eV along a, 3.60 eV along b and 3.40 eV along c.", "Up to 10 eV, the mean ε₂, smoothed by 0.1 eV, has 5 peaks, of which the lowest in energy and the most prominent are 4.4 at 4.1 eV, 3.6 at 4.7 eV, 5.4 at 6.1 eV and 5.8 at 9.2 eV.", "The mean indices, the absorption, its onsets and the efficiency are from n and k averaged over the three principal polarisations, whose permittivities are the eigenvalues of the complex tensor. The electronic permittivity is the mean of those eigenvalues in the static limit, and so needn't be the mean index squared.", "The order of its spins splits polarisations that the given structure makes alike, so the spread of the onsets is unsure, and the birefringence may owe something to that order."]}, "run_times": {"this_property": ["HSE06 single point with band energies (24 atoms, 12 k-points, bands at 9 k-points, spin-polarised): 62 s on 32 vCPUs (Intel Xeon).", "r²SCAN+rVV10 single point with independent-particle optics (24 atoms, 60 k-points, 30-point k-mesh for the optics, 287 bands, k·p interpolation between the k-points, spin-polarised): 1.8 min on 16 vCPUs (AMD EPYC).", "r²SCAN+rVV10 single point with independent-particle optics (24 atoms, 60 k-points, 1 k-point for the optics, 83 empty bands, spin-polarised): 98 s on 16 vCPUs (Intel Xeon).", "Together these used 87 vCPU-minutes."]}}